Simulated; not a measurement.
{"formula": "CuZnAl4", "space_group": "I4_1/amd", "property": "electric field gradients and quadrupole couplings", "method": {"name": "r²SCAN", "program": "dft", "known_error": "In our tests on 74 crystals, 83 quadrupole couplings of various elements lay typically 10% from the measured ones, and within 25% four times in five, though small ones can be far off."}, "notes": ["The gradients are for atoms at rest. Vzz is the tensor's principal value of largest size. A coupling is the size of eQVzz/h, for the isotope's tabulated quadrupole moment Q (Stone, IAEA, INDC(NDS)-0833, 2021)."], "caution": "Some of these results are doubtful; see the notes after them.", "structure": {"origin_choice": 2, "cell": {"a": 5.828, "c": 11.593}, "sites": [["Cu", "4a", 0, 0.75, 0.125], ["Zn", "4b", 0, 0.25, 0.375], ["Al", "16f", 0.2403, 0, 0]], "relaxed_in": "r²SCAN", "starting_structure": "a guess, made by putting other elements into another crystal's structure, and relaxing or resizing it with learned potentials"}, "values": {"sites": {"Cu": {"Vzz_1e21_V_per_m2": 0.01}, "Zn": {"Vzz_1e21_V_per_m2": 0.18, "asymmetry": 0.0, "isotope": "67Zn", "quadrupole_coupling_size_MHz": 0.541, "highest_NQR_line_MHz": 0.162}, "Al": {"Vzz_1e21_V_per_m2": -0.69, "asymmetry": 0.93, "isotope": "27Al", "quadrupole_coupling_size_MHz": 2.45, "highest_NQR_line_MHz": 0.655}}}, "ground_state": {"method": "r²SCAN", "program": "dft", "energy_above_hull_meV_per_atom": 5, "magnetic_order": "none"}, "notes_on_the_results": {"notes": ["At Cu, a coarser mesh of k-points changes the gradient by 541%.", "By Löwdin's projections, Cu's d orbitals hold 9.66 electrons, and dxy + dx²−y² − (dxz + dyz)/2 − dz² is 0.00, with z along the axis of Vzz. These counts move charge from anions to cations, so they compare only between sites with like neighbours, and to about 0.03 electron. A positive imbalance makes Vzz more positive, but uneven p orbitals, which aren't counted, often outweigh it.", "At Zn and Al, a coarser mesh of k-points may change the gradient by up to a quarter, or by 0.04 × 10²¹ V/m² where it is small.", "At Cu the asymmetry comes out as 0.00, with Vzz along c, and 63Cu's coupling and highest NQR line as 0.034 and 0.017 MHz. Only Vzz is given as a value, and it shows only that the gradient is near zero, since in a metal so small a one may be mostly the k-mesh's noise.", "Where the asymmetry is near 1, Vzz's sign and axis say little."]}, "run_times": {"this_property": ["r²SCAN single point with electric field gradients (12 atoms, 972 k-points): 8 s on 16 vCPUs (AMD EPYC).", "r²SCAN single point with electric field gradients (12 atoms, 432 k-points): 13 s on 4 vCPUs (AMD EPYC).", "r²SCAN single point (12 atoms, 432 k-points): 17 s on 4 vCPUs (AMD EPYC).", "Together these used 4.1 vCPU-minutes."]}}